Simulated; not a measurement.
{"formula": "Ba6AuZn2", "space_group": "C2/m", "property": "relaxed structure and formation energy", "method": {"name": "r²SCAN", "program": "dft", "known_error": "On alloys and other crystals with few anions or none in our tests, it missed measured formation enthalpies by 0.05 eV per atom and volumes by 1.5% on average. Its competing phases and elements may have used any of our builds. Put on one zero, their energies agreed within 0.13 meV per atom in nine of ten, but about one magnetic run in fifty ended in another state."}, "notes": ["A learned potential took the relaxation's first steps, and DFT finished it. No distortion of lower symmetry was looked for, except any that an order of spins or orbitals brings, so the crystal may be unstable against one.", "The values with spin–orbit coupling rest on a further run, with no atom moved and the spins started along c. All the others leave it out.", "The hull is built from a list of measured and predicted phases of these elements, in the same method. Most of those were relaxed by a learned potential and then loosely by DFT, which in a few left the potential's cell as it was.", "In our tests the cohesive energies of 22 transition metals missed by 0.4 eV per atom on average, and a compound carries its elements' errors in proportion.", "The states at the Fermi level are averaged over about 0.1 eV.", "A label such as Ba1 counts that element's sites, in the structure's order.", "The formation energy is relative to bcc Ba, fcc Au and hcp Zn.", "Our list of phases has no other structure of this formula, so none was compared."], "caution": "Some of these results are doubtful; see the notes after them.", "structure": {"cell": {"a": 16.356, "b": 11.66, "c": 33.47, "beta": 90.78}, "sites": [["Ba", "4i", 0.0502, 0, 0.3889], ["Ba", "4i", 0.0514, 0, 0.891], ["Ba", "4i", 0.2294, 0, 0.477], ["Ba", "4i", 0.2293, 0, 0.7867], ["Ba", "4i", 0.2307, 0, 0.9794], ["Ba", "4i", 0.2331, 0, 0.2848], ["Ba", "4i", 0.438, 0, 0.3773], ["Ba", "4i", 0.4448, 0, 0.8826], ["Ba", "8j", 0.086, 0.2975, 0.2962], ["Ba", "8j", 0.0875, 0.2316, 0.5411], ["Ba", "8j", 0.0889, 0.233, 0.0401], ["Ba", "8j", 0.0886, 0.3011, 0.7928], ["Ba", "8j", 0.1495, 0.1745, 0.1694], ["Ba", "8j", 0.1515, 0.178, 0.6716], ["Ba", "8j", 0.1667, 0.3317, 0.9155], ["Ba", "8j", 0.1676, 0.3337, 0.4172], ["Au", "2a", 0, 0, 0], ["Au", "2c", 0, 0, 0.5], ["Au", "4i", 0.1644, 0, 0.088], ["Au", "4i", 0.1641, 0, 0.5901], ["Au", "4i", 0.4368, 0, 0.2806], ["Zn", "4i", 0.0016, 0, 0.7154], ["Zn", "4i", 0.005, 0, 0.7868], ["Zn", "4i", 0.4418, 0, 0.5207], ["Zn", "4i", 0.4446, 0, 0.0227], ["Zn", "8j", 0.2431, 0.3926, 0.1186], ["Zn", "8j", 0.2496, 0.1098, 0.3795]], "relaxed_in": "r²SCAN", "before_relaxation": {"source": "a calculated one from the Alexandria database", "space_group": "Immm", "cell": {"a": 11.461, "b": 11.469, "c": 11.76}, "sites": [["Ba", "8l", 0, 0.2703, 0.1834], ["Ba", "8m", 0.2451, 0, 0.1663], ["Ba", "8n", 0.3086, 0.3322, 0], ["Au", "2a", 0, 0, 0], ["Au", "2d", 0.5, 0, 0.5], ["Zn", "4h", 0, 0.3917, 0.5], ["Zn", "4i", 0, 0, 0.3437]]}}, "values": {"formation_energy_eV_per_atom": -0.233, "energy_above_hull_meV_per_atom": 54, "cohesive_energy_eV_per_atom": 2.3, "band_gap_eV": 0.0, "states_at_fermi_level_per_eV_per_atom": 0.87, "unenhanced_sommerfeld_coefficient_mJ_per_K2_per_mol_of_atoms": 2.04, "density_g_per_cm3": 4.79, "volume_Å3_per_atom": 44.33, "magnetic_order": "ferrimagnetic", "kind_of_order_is_decided_in_this_method": false, "net_moment_μB_per_formula_unit": 0.21, "formation_energy_with_spin_orbit_eV_per_atom": -0.232, "band_gap_with_spin_orbit_eV": 0.0, "dimensions_of_bonding": 3, "is_polar": false, "nearest_neighbours_Å": {"Zn–Zn": 2.37, "Ba–Zn": 3.2, "Ba–Au": 3.24}, "neighbours": {"Ba1": "3 Zn (2 at 3.52 and 1 at 3.58 Å), 2 Au at 3.58 and 3.82 Å and 7 Ba at 4.13 to 4.44 Å", "Ba2": "3 Zn (1 at 3.56 and 2 at 3.61 Å), 2 Au at 3.61 and 3.76 Å and 7 Ba at 4.14 to 4.38 Å", "Ba3 and Ba5": "3 Zn at 3.53 to 3.77 Å, 2 Au at 3.81 to 3.95 Å and 9 Ba at 4.13 to 4.54 Å", "Ba4": "3 Zn (2 at 3.43 and 1 at 3.67 Å) and 2 Ba at 4.20 Å", "Ba6": "1 Au at 3.34 Å, 3 Zn (2 at 3.43 and 1 at 3.84 Å) and 10 Ba at 4.24 to 4.62 Å [1 more Zn at 4.54 Å]", "Ba7": "1 Au at 3.24 Å, 3 Zn (2 at 3.34 and 1 at 3.92 Å) and 9 Ba at 4.18 to 4.53 Å", "Ba8": "3 Zn (2 at 3.32 and 1 at 3.63 Å) and 4 Ba (2 at 4.09 and 2 at 4.26 Å)", "Ba9": "1 Au at 3.43 Å, 1 Zn at 3.77 Å and 6 Ba at 4.10 to 4.42 Å [1 more Zn at 4.42 Å]", "Ba10 and Ba11": "2 Au at 3.34 to 3.39 Å (72 to 73° apart), 3 Zn at 3.78 to 4.17 Å and 6 Ba at 3.93 to 4.38 Å", "Ba12": "1 Au at 3.40 Å, 1 Zn at 3.77 Å and 9 Ba at 4.10 to 4.64 Å [2 more Zn at 4.58 to 4.61 Å]", "Ba13, Ba15 and Ba16": "1 Au at 3.38 to 3.41 Å, 2 Zn at 3.20 to 3.57 Å and 10 Ba at 3.88 to 4.61 Å", "Ba14": "2 Zn at 3.43 and 3.54 Å, 2 Au at 3.44 and 4.34 Å and 10 Ba at 4.15 to 4.54 Å", "Au1": "8 Ba (4 at 3.35, 2 at 3.76 and 2 at 3.84 Å)", "Au2": "8 Ba (4 at 3.34, 2 at 3.82 and 2 at 3.84 Å)", "Au3 and Au4": "8 Ba at 3.38 to 3.95 Å", "Au5": "8 Ba (6 at 3.24 to 3.43 and 2 at 4.34 Å)", "Zn1 and Zn2": "1 Zn at 2.39 Å and 6 Ba at 3.54 to 3.84 Å", "Zn3 and Zn4": "1 Zn at 2.37 to 2.38 Å and 8 Ba at 3.37 to 3.99 Å", "Zn5 and Zn6": "1 Zn at 2.50 to 2.56 Å and 7 Ba (6 at 3.20 to 3.61 and 1 at 4.07 to 4.17 Å)"}, "shortest_distances_of_other_pairs_Å": {"Au–Au": 3.96}, "lowest_mixture_of_other_formulas": [{"formula": "Ba2Zn", "space_group": "I4/mmm", "share_of_atoms": 0.667, "formation_energy_eV_per_atom": -0.149, "structure_is_from": "the Materials Project"}, {"formula": "Ba2Au", "space_group": "Fd-3m", "share_of_atoms": 0.333, "formation_energy_eV_per_atom": -0.562, "structure_is_from": "Alexandria"}], "energy_above_that_mixture_meV_per_atom": 54}, "notes_on_the_results": {"notes": ["The crystal's relaxation began in space group Immm with 18 atoms in the primitive cell, and didn't keep that symmetry.", "The magnetic order is undecided, since a rougher run with opposed spins, which are slight within the atomic spheres, ended near or below parallel spins and wasn't followed up. DFT often gives a metal weak moments that the real one lacks, so this one's may not be real.", "Its states at the Fermi level have no value with spin–orbit coupling, since the ground state and the further runs with it and without it don't all have the same net moment, which may or may not be the coupling's doing."]}, "run_times": {"relaxation_and_ground_state": ["The learned potential PET-MAD, first guess at the structure, which DFT may not use (18 atoms): 11 s on 4 vCPUs (AMD EPYC).", "r²SCAN single point, 2 runs (18 atoms): 37 s (45 k-points, light settings) and 1.8 min (16 k-points, spin-polarised) on 4 vCPUs (Intel Xeon).", "r²SCAN single point, 18 runs (spin-polarised, light settings): from 16 s (18 atoms, 45 k-points) to 15 min (36 atoms, 32 k-points) on 16 vCPUs, summing to 59 min.", "r²SCAN relaxation, 8 runs (spin-polarised): from 3.2 min (18 atoms, 192 k-points, 2 steps) to 89 min (72 atoms, 15 k-points, 29 steps) on 16 vCPUs, summing to 4.0 h.", "r²SCAN single point with band energies (72 atoms, 48 k-points, bands at 39 k-points, spin-polarised): 34 min on 16 vCPUs (Intel Xeon).", "r²SCAN single point with density of states (72 atoms, 9 k-points, 72-point k-mesh for the density of states, spin-polarised): 13 min on 16 vCPUs (Intel Xeon).", "r²SCAN+SOC single point with density of states (72 atoms, 9 k-points, 72-point k-mesh for the density of states): 68 min on 16 vCPUs (Intel Xeon).", "Together these used 110 vCPU-hours."]}}